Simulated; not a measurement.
{"formula": "BaB6", "space_group": "Pm-3m", "property": "surface energy and work function", "of": {"face": "(1 1 0)", "termination": "half a plane of BaB2, with 2 B at 0.89 Å beneath it as cut"}, "method": {"name": "r²SCAN on a slab", "program": "dft", "known_error": "In our r²SCAN tests, work functions were 0.2 eV too low on average and up to 0.7 (37 faces of 16 crystals), and five elements' mean surface energies within 21% of measurement; compounds' are untested."}, "notes": ["The surface stress is rough: in our test on one face of a metal, it went from 0.8 to 1.9 N/m with the mesh and the thickness.", "The cut leaves half of one plane on each side, and a face that ends in a whole plane can have very different values.", "The cut breaks 46.6 Ba–B (3.14 Å) and 23.3 B–B (1.78 Å) bonds per nm², for the two new faces together.", "The slab is bare and stoichiometric. A learned potential (PET-OMat) chose its cut and starting positions, from which r²SCAN relaxed it. A reconstruction may have been missed, and no other thickness was tried."], "caution": "The crystal's structure or ground state is in some doubt; see the notes after the results.", "values": {"surface_energy_J_per_m2": 2.27, "work_function_eV": 3.19, "tensile_surface_stress_averaged_over_directions_N_per_m": -0.8, "outer_atoms_move_out_from_slab_middle_A": {"Ba": -0.03, "B": -0.27}}, "measured": ["Measured on BaB6 (Pm-3m): work function 3.5 eV (effective Richardson value, thermionic emission).", "Measured on BaB6 (Pm-3m): work function 3.45 eV (Richardson work function, thermionic emission).", "Measured on BaB6 (Pm-3m): work function 3.45 eV (thermionic emission)."], "structure": {"cell": {"a": 4.268}, "sites": [["Ba", "1a", 0, 0, 0], ["B", "6f", 0.2058, 0.5, 0.5]], "relaxed_in": "r²SCAN", "starting_structure": "a measured one from the Crystallography Open Database", "slab": {"atoms": 56, "thickness_A": 12.1, "surface_cell": {"a": 6.04, "b": 8.54, "gamma": 90.0}}}, "ground_state": {"method": "r²SCAN", "program": "dft", "energy_above_hull_meV_per_atom": 0, "magnetic_order": "none"}, "notes_on_the_results": {"notes": ["The slab has a gap of 0.11 eV, at whose middle the Fermi level is taken.", "The remaining notes are on the crystal's structure and ground state.", "The ground state's bands, in r²SCAN, touch or overlap only slightly, and that functional can close a real gap."]}, "run_times": {"this_property": ["The learned potential PET-OMat, first guess at the structure, which DFT may not use (7 atoms): 8 s on 4 vCPUs (Intel Xeon).", "The learned potential PET-OMat, screening and relaxations of candidate slabs, 3 runs (at most 128 atoms): from 39 s (1 face) to 3.1 min (7 faces) on 16 vCPUs, summing to 4.5 min.", "r²SCAN relaxation in a fixed cell, 4 runs (cell with vacuum): from 12 s (35 atoms, 36 k-points, 4 steps) to 29 s (56 atoms, 30 k-points, 8 steps) on 16 vCPUs (AMD EPYC), summing to 78 s.", "r²SCAN single point, 6 runs: from 12 s (35 atoms, 81 k-points, cell with vacuum) to 24 s (56 atoms, 63 k-points, cell with vacuum) on 16 vCPUs (AMD EPYC), summing to 1.8 min.", "r²SCAN single point, 2 runs (7 atoms): 18 s (2,187 k-points) and 18 s (2,704 k-points) on 4 vCPUs (AMD EPYC).", "r²SCAN single point with band energies, 2 runs (cell with vacuum): 18 s (28 atoms, 169 k-points, bands at 23 k-points) and 45 s (56 atoms, 63 k-points, bands at 16 k-points) on 16 vCPUs (AMD EPYC).", "Together these used 2.3 vCPU-hours.", "These runs were for 4 cuts of its faces together."]}}